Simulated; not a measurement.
{"film": "amorphous In–Zn oxide (In:Zn = 1:3)", "defect": "one added H", "method": "Plane-wave PAW DFT in VASP 6.6.1, with the potentials In_d, Ga_d_GW, Zn, O and H, at 450 eV, in a periodic amorphous cell of about 72 metal atoms, made self-consistent at the one k-point (¼, ¼, ¼). Each run begins with a rough one in PBEsol, which in a charged cell gives a BRMIX warning, as it starts from neutral atoms. Every run is a single point at a structure that r²SCAN relaxed in our DFT code, in a cell that a learned potential had quenched. A defect's structure is a minimum from a search about one site. It needn't be the lowest there, nor its charge the stable one. The cell has one defect for about 100 O, and a uniform background cancels any charge. Its O are matched to the perfect film's by the least movement, which also names any vacant site, and a distance from the defect is from the nearest of that site and its H. r²SCAN and LAK are meta-GGAs, and HSE06 is a screened hybrid. A quadrupole coupling, as NMR sees it, is C_Q = eQV_zz/h, where V_zz is the largest principal value in size of the electric field gradient at the nucleus, with the atoms at rest and no spin. η is that tensor's asymmetry, from 0 to 1, and near 1 the sign of C_Q means little. Q is 2.85783 for ²H, −25.58 for ¹⁷O, 772 for ¹¹⁵In, 107 for ⁷¹Ga and 122 for ⁶⁷Zn, in mb (Pyykkö, Mol. Phys. 116, 1328, 2018), the last good to 8%. The cores are frozen, so their polarisation is left out. The atoms described are any H, any hydroxyl's O, the nearest metal to any H on metal and, where electrons are trapped, the nearby metal or pair of metals whose spheres gain most s electrons in r²SCAN. Beside an H, those must also match the metals that hold the electrons in our DFT code. If that leaves no O or no metal, the most changed one is added, which is that within 4 Å whose 1s level the defect moves most, up or down. In, Ga and Zn count as bonded to O within 2.65, 2.35 and 2.5 Å, and to H within 2.45, 2.2 and 2.25, and H to O within 1.3.", "film's_making": "The film is modelled by 7 cubic, periodic and stoichiometric cells of 153 atoms, with no surface and no hydrogen of their own. A learned potential cooled each from a melt, at 30 K/ps from 1,900 to 700 K, at no pressure. Most compositions were cooled more slowly, but those like this one then tend to crystallise. 3 more of this film's cells were dropped for beginning to crystallise. r²SCAN relaxed the cells to zero pressure, though a cube keeps a shear stress of about 1 GPa, and aged them: it put a vacancy (neutral, and +2) or a proton at each O, or a hydride beside each metal atom, relaxed, undid that and relaxed again, and kept any form that was over 0.04 eV lower with no O–O or metal–metal bond. A wider search can still find lower ones. A sputtered or ALD film isn't made so, and its structure may differ.", "known_errors": "Against PySCF's r²SCAN with all electrons in 11 small molecules, the gradients at In, Ga and Zn were on average 10 to 12% too small with the usual potentials, and 2 to 4% with semicore ones, which free the next s and p shells. With either they were about 4% too small at O, and 3% too large at H. In four cells of amorphous InGaZnO₄, semicore potentials raised In's by 10%, Ga's by 9% and Zn's by 4%. No value here is corrected for that. In five defects' cells with the usual potentials, a cutoff of 600 eV or four k-points moved an element's in r²SCAN by under 1% on average. No larger cell was tried, and no second code has repeated a film.", "lab_check": "Against seven measured couplings of Zn, Ga and O in crystalline oxides and hydroxides, r²SCAN's median miss was 20%, which misses our bar of 15%, LAK's 20% and HSE06's 18%. r²SCAN's were 20 to 26% too small at three Ga, 43% at the one Zn, and up to 17% too large at three O. With semicore potentials, which we tried afterwards, its median miss was 18%. We found none at In or H, or in a film.", "series": "Quadrupole couplings: added H atoms in amorphous In–Zn oxide (In:Zn = 1:3)", "cell": {"name": "cell 4, site 144", "atoms_with_no_defect": "In18 Zn54 O81", "side_Å": 12.36, "film's_density_g/cm³": 6.03}, "charge": "+1", "hydrogen_is": "a hydroxyl", "atoms_within_4_Å_of_the_defect_or_described_below,_by_their_numbers_in_this_cell,_xyz_in_Å": "H 153: 0.00 0.00 0.00; O 119: -0.23 0.50 -0.83; O 138: -0.44 -0.88 1.41; Zn 33: -2.01 1.35 -0.48; Zn 59: -1.03 -0.79 -2.12; Zn 57: -0.86 0.78 2.24; Zn 28: 1.40 -1.23 1.85; Zn 58: -1.69 -2.02 0.51; Zn 61: 1.20 1.27 -2.04; O 144: 1.93 -2.18 0.14; O 122: 0.11 2.53 1.84; O 97: -2.39 1.69 1.46; O 126: 2.32 0.39 2.35; O 146: 2.18 2.40 -0.77; O 98: -2.63 -1.69 -1.31; Zn 32: 0.73 -3.26 -0.85; O 116: -0.07 -2.40 -2.57; O 151: 2.06 -0.38 -2.90; O 143: -1.92 0.68 -2.98; Zn 25: 3.02 -1.44 -1.46; In 11: 2.23 2.53 1.62; O 88: -1.10 -3.69 -0.34; O 74: -1.86 3.24 -1.01", "nuclei": [{"nucleus": "²H of atom 153", "is": "a hydroxyl's H", "neighbours_(and_how_many_O_each_metal_has)": "nearest O at 0.995 and 1.72 Å; its O has Zn at 1.99 Å (4 O), Zn at 2.01 Å (4 O), Zn at 2.02 Å (4 O)", "C_Q_MHz": {"r²SCAN": 0.208, "LAK": 0.206, "HSE06": 0.208}, "η": {"r²SCAN": 0.02, "LAK": 0.02, "HSE06": 0.02}}, {"nucleus": "¹⁷O of atom 119", "is": "a hydroxyl's O", "neighbours_(and_how_many_O_each_metal_has)": "Zn at 1.99 Å (4 O), Zn at 2.01 Å (4 O), Zn at 2.02 Å (4 O); H at 0.995 Å", "from_the_defect_Å": 1.0, "in_the_perfect_film": "Zn at 1.95 Å (4 O), Zn at 2.00 Å (4 O), Zn at 2.03 Å (4 O), Zn at 2.10 Å (4 O)", "moved_from_there_Å": 0.31, "in_the_perfect_film_in_r²SCAN": {"C_Q_MHz": 1.49, "η": 0.82}, "C_Q_MHz": {"r²SCAN": -4.24, "LAK": -4.51, "HSE06": -4.31}, "η": {"r²SCAN": 0.62, "LAK": 0.55, "HSE06": 0.62}}, {"nucleus": "⁶⁷Zn of atom 57", "is": "the most changed metal within 4 Å", "neighbours": "O at 1.91, 1.94, 2.05 and 2.07 Å; nearest metal Zn at 2.86 Å", "from_the_defect_Å": 2.52, "in_the_perfect_film": "O at 1.94, 1.94, 2.05 and 2.08 Å; nearest metal Zn at 2.73 Å", "moved_from_there_Å": 0.05, "in_the_perfect_film_in_r²SCAN": {"C_Q_MHz": 27.7, "η": 0.47}, "C_Q_MHz": {"r²SCAN": 24.4, "LAK": 25.0, "HSE06": 25.0}, "η": {"r²SCAN": 0.54, "LAK": 0.53, "HSE06": 0.56}}], "other_atoms_within_4_Å": {"columns": "the atom (and its neighbours), its distance from the defect in Å, C_Q in MHz in the perfect film in r²SCAN, the same here in r²SCAN, LAK and HSE06, and η here in r²SCAN", "rows": ["O 138 (Zn3, was Zn4) 1.72 2.69 3.28 3.06 3.39 0.63", "Zn 33 (4 O) 2.47 -10.8 -11.5 -11.7 -11.8 0.07", "Zn 59 (4 O) 2.49 22.4 -22.9 -23.2 -24.1 0.53", "Zn 28 (4 O) 2.62 16.1 18.1 18.5 18.6 0.96", "Zn 58 (4 O) 2.68 -17.9 19.9 20.3 20.3 0.48", "Zn 61 (4 O) 2.68 20.1 -16.6 -17.1 -17.2 0.95", "O 144 (Zn4) 2.91 1.67 -3.21 -3.07 -3.33 0.60", "O 122 (In2Zn2) 3.13 -1.54 -1.89 -1.78 -2.02 0.44", "O 97 (InZn3) 3.27 -2.47 -2.31 -2.12 -2.49 0.40", "O 126 (In2Zn2) 3.33 -2.25 0.81 0.76 0.85 0.89", "O 146 (In3Zn) 3.33 -2.06 -2.14 -2.03 -2.16 0.87", "O 98 (InZn4) 3.39 2.74 2.87 2.75 2.87 0.42", "Zn 32 (4 O) 3.44 23.7 24.0 24.4 24.7 0.40", "O 116 (InZn3) 3.51 -1.83 -1.65 1.55 -1.77 0.99", "O 151 (Zn4) 3.58 2.29 2.66 2.49 2.74 0.80", "O 143 (Zn4) 3.61 2.95 3.69 3.48 3.81 0.79", "Zn 25 (4 O) 3.65 12.0 -12.8 -13.1 -13.1 0.84", "In 11 (6 O) 3.74 -176 -205 -203 -216 0.80", "O 88 (InZn3) 3.86 -1.41 -1.60 -1.53 -1.60 0.88", "O 74 (Zn4) 3.87 4.00 3.99 3.66 4.20 0.04"]}, "run_times": ["r²SCAN ground state, with core levels and field gradients, in VASP, 2 runs (153 to 154 atoms): 417 to 526 s each on 16 vCPUs (AMD EPYC).", "LAK ground state, with core levels and field gradients, in VASP (154 atoms): 669 s on 16 vCPUs (AMD EPYC).", "HSE06 ground state, with core levels and field gradients, in VASP (154 atoms): 2,093 s on 16 vCPUs (Intel Xeon)."]}